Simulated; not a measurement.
{"formula": "Sr2TiMoO6", "space_group": "Pmmm", "property": "relaxed structure and formation energy", "method": {"name": "r²SCAN+U (U = 1.4 eV on Ti and 2.7 eV on Mo)", "program": "dft", "known_error": "On oxides and halides with a U in our tests, it missed measured formation enthalpies by 0.03 eV per atom and volumes by 1% on average. Its competing phases and elements may have used any of our builds. Put on one zero, their energies agreed within 0.13 meV per atom in nine of ten, but about one magnetic run in fifty ended in another state."}, "notes": ["A learned potential took the relaxation's first steps, and DFT finished it. No distortion of lower symmetry was looked for, except any that an order of spins or orbitals brings, so the crystal may be unstable against one.", "The hull is built from a list of measured and predicted phases of these elements, in the same method. Most of those were relaxed by a learned potential and then loosely by DFT, which in a few left the potential's cell as it was.", "The energies of the metals with a U, and of O₂, F₂ and Cl₂, each have a shift that is fitted to measured formation enthalpies.", "The states at the Fermi level are averaged over about 0.1 eV.", "A label such as O1 counts that element's sites, in the structure's order.", "The formation energy is relative to fcc Sr (ferromagnetic in r²SCAN, unlike the real metal; the moments lower that metal by about 8 meV per Sr atom), Ti's fitted energy, Mo's fitted energy and O₂'s fitted energy.", "r²SCAN+U can choose the wrong magnetic order, or give one to a crystal that really has none.", "With a U, an order of the d orbitals can distort a crystal far more than it really does."], "caution": "Some of these results are doubtful; see the notes after them.", "values": {"formation_energy_eV_per_atom": -3.037, "energy_above_hull_meV_per_atom": 11, "band_gap_eV": 0.0, "states_at_fermi_level_per_eV_per_atom": 0.07, "unenhanced_sommerfeld_coefficient_mJ_per_K2_per_mol_of_atoms": 0.15, "density_g_per_cm3": 5.55, "volume_Å3_per_atom": 12.42, "magnetic_order": "antiferromagnetic", "kind_of_order_is_decided_in_this_method": false, "net_moment_μB_per_formula_unit": 0.0, "dimensions_of_bonding": 3, "is_polar": false, "nearest_neighbours_Å": {"Ti–O": 1.93, "Mo–O": 1.95, "Sr–O": 2.74}, "neighbours": {"Sr": "12 O at 2.74 to 2.87 Å [SrO₁₂ cuboctahedron]", "Ti": "6 O (2 at 1.93, 2 at 1.95 and 2 at 1.99 Å) [TiO₆ octahedron]", "Mo": "6 O (2 at 1.95, 2 at 1.99 and 2 at 2.05 Å) [MoO₆ octahedron]", "O1 and O3": "2 Ti at 1.95 to 1.99 Å (180° apart) and 4 Sr at 2.74 to 2.76 Å", "O2 and O4": "2 Mo at 1.95 to 1.99 Å (180° apart) and 4 Sr at 2.85 to 2.87 Å", "O5": "1 Ti at 1.93 Å, 1 Mo at 2.05 Å (Ti–O–Mo 180°) and 4 Sr at 2.79 Å"}, "shortest_distances_of_other_pairs_Å": {"Sr–Ti": 3.39, "Sr–Mo": 3.47, "Sr–Sr": 3.83, "Ti–Ti": 3.91, "Mo–Mo": 3.91, "Ti–Mo": 3.98}, "lowest_mixture_of_other_formulas": [{"formula": "SrMoO3", "space_group": "P-1", "share_of_atoms": 0.5, "formation_energy_eV_per_atom": -2.637, "structure_is_from": "the Materials Project"}, {"formula": "SrTiO3", "space_group": "I4/mcm", "share_of_atoms": 0.5, "formation_energy_eV_per_atom": -3.459, "structure_is_from": "the Materials Project"}], "energy_above_that_mixture_meV_per_atom": 11}, "structure": {"cell": {"a": 3.909, "b": 3.989, "c": 7.965}, "sites": [["Sr", "2q", 0, 0, 0.2404], ["Ti", "1f", 0.5, 0.5, 0], ["Mo", "1h", 0.5, 0.5, 0.5], ["O", "1b", 0.5, 0, 0], ["O", "1d", 0.5, 0, 0.5], ["O", "1e", 0, 0.5, 0], ["O", "1g", 0, 0.5, 0.5], ["O", "2t", 0.5, 0.5, 0.2428]], "relaxed_in": "r²SCAN+U (U = 1.4 eV on Ti and 2.7 eV on Mo)", "before_relaxation": {"source": "a guess, made by putting other elements into another crystal's structure, and relaxing or resizing it with learned potentials", "space_group": "P4/mmm", "cell": {"a": 3.928, "c": 7.923}, "sites": [["Sr", "2g", 0, 0, 0.239], ["Ti", "1c", 0.5, 0.5, 0], ["Mo", "1d", 0.5, 0.5, 0.5], ["O", "2e", 0, 0.5, 0.5], ["O", "2f", 0, 0.5, 0], ["O", "2h", 0.5, 0.5, 0.2458]]}}, "notes_on_the_results": {"notes": ["The crystal's structure is within 0.1 Å of space group P4/mmm.", "The crystal's relaxation began in space group P4/mmm with 10 atoms in the primitive cell, and didn't keep that symmetry.", "Through its 12 O, Sr shares faces with 6 Sr, 4 Ti and 4 Mo, and corners with 12 Sr. Through its 6 O, Ti shares faces with 8 Sr, and corners with 4 Ti (Ti–O–Ti 180°) and 2 Mo. Through its 6 O, Mo shares faces with 8 Sr, and corners with 2 Ti and 4 Mo (Mo–O–Mo 180°).", "Another structure of this formula, one from the Materials Project in space group I4/m, lies 3 meV per atom below the crystal, which counts as a tie, and has nearly the same volume.", "The magnetic order is undecided, since the states that were compared may fill their orbitals differently.", "Occupations of the d shells' natural orbitals, out of 1 for each spin, with U = 2.7 eV on Mo and 1.4 eV on Ti: Ti, 0.29, 0.28, 0.20, 0.19, 0.17 in both spins; Mo, majority 0.95, 0.71, 0.64, 0.35, 0.34 and minority 0.32 × 2, 0.24, 0.22, 0.19.", "The electrons with a U may settle in several states, and this is the lowest that a search found in this cell. The orbitals with a U have less symmetry than the starting structure, and the atoms were free to follow.", "The crystal comes out as a metal with its U, which suits insulators: a U favours moments, and an order of charges or orbitals that would open a gap can be missed."]}, "run_times": {"relaxation_and_ground_state": ["The learned potential PET-MAD, first guess at the structure, which DFT may not use (10 atoms): 13 s on 4 vCPUs (Intel Xeon).", "r²SCAN+U single point (10 atoms, 64 k-points, spin-polarised): 8 s on 4 vCPUs (AMD EPYC).", "r²SCAN+U search for the lowest filling of the orbitals, 2 runs (spin-polarised, light settings): 9 s (20 atoms, 12 k-points) and 40 s (10 atoms, 18 k-points) on 4 vCPUs (AMD EPYC).", "r²SCAN+U single point, 18 runs: from 3 s (10 atoms, 144 k-points, light settings) to 19 s (20 atoms, 24 k-points, spin-polarised, light settings) on 4 vCPUs (AMD EPYC), summing to 3.3 min.", "r²SCAN+U single point, 4 runs (spin-polarised): from 6 s (10 atoms, 810 k-points) to 2.1 min (40 atoms, 200 k-points) on 16 vCPUs, summing to 3.4 min.", "r²SCAN+U relaxation, 5 runs (spin-polarised): from 12 s (10 atoms, 294 k-points, 7 steps) to 1.9 min (40 atoms, 80 k-points, 5 steps) on 16 vCPUs, summing to 4.8 min.", "r²SCAN+U single point with band energies (20 atoms, 400 k-points, bands at 160 k-points, spin-polarised): 51 s on 16 vCPUs (Intel Xeon).", "Together these used 2.7 vCPU-hours."]}}